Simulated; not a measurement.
{"material": "amorphous SiO₂/largely crystalline HfO₂ with an oxide layer of 50% Tm and 50% Y", "family": "dipole layers between amorphous silica and largely crystalline hafnia", "design": {"dopant": "Y", "codopant": "Tm", "share": 50}, "added_cations_1e14_per_cm2": {"Tm": 3.63, "Y": 3.63}, "method": "Learned potentials made this structure. NEP89 quenched the two films, and PET-MAD relaxed them, and then, with every mass set to 25 u, melted the middle of the stack at 5000 K, held it at 3200 K for 4.5 ps, cooled it to 1400 K in 9 ps and then to 100 K, and relaxed it. r²SCAN in our DFT code at 500 eV (PAW, Γ point, dipole correction) then relaxed it for up to 12 steps, towards 0.12 eV/Å. Atoms tagged 0 stayed where the potentials put them, and those tagged 2 moved as one body. The undoped stacks' and crystalline oxides' values were calculated beforehand in our DFT code, with the same PAW files. A threshold shift is the vacuum step of a blank, which is the same stack with a layer of HfO₂, less this stack's. The learned potential is poor for open 4f shells, so it melted Lu in place of Tm, and only the DFT relaxation tells the two apart. There Tm is trivalent, with its 4f electrons held in the core, so their levels are left out of the gap.", "check_against_measurements": "This method missed its check: for six elements, differences between mean shifts were 0.32 V off, where 0.25 was allowed and predicting no change gives 0.44. That supports a large change's direction, and not its size. The other quantities are unchecked. No measured shift was compared for Tm. Measured with Y alone, in other stacks: −0.14 V for 0.1 nm of its oxide, and −0.22 V for 0.7 nm (Zheng et al., IEEE Transactions on Electron Devices, 2022).", "limits": "There is no silicon channel, gate metal or fixed charge, and the layer was put at the interface by hand. The potentials have no explicit long-range electrostatics. PET-MAD's energies favour large dipoles more than r²SCAN's do, so it probably exaggerates differences between layers. The slab's free faces can set its gap. The melt's height is fixed by an assumed volume for each oxide, which the added thickness mostly repeats.", "note": "This is one small glass. Its step scatters from glass to glass by 0.6 to 1.2 V, depending on the layer, so only the mean of many is a prediction. A state's shares are as our DFT code divides it among the atoms, and another division would give other shares.", "caution": "Some of these results are doubtful; see the notes after them.", "zero_of_the_shifts": "The blank only adds HfO₂ to HfO₂, which should shift nothing, yet its vacuum step lies 0.26 ± 0.05 V from that of the stack with no layer, for an unknown cause. So the zero of these shifts is unsure by about that much, and those from the blank were mostly more negative than the measured ones.", "threshold_shift_of_all_cells_V": {"mean": -0.305, "standard_error": 0.077, "cells": 127, "mean_from_the_stack_with_no_layer": -0.043}, "r2SCAN": {"vacuum_step_hafnia_less_silica_eV": -1.604, "slab_gap_eV": 4.049, "highest_filled_state_shares": {"O": 0.95, "Si": 0.02, "Hf": 0.0, "Y": 0.02, "Tm": 0.01}, "lowest_empty_state_shares": {"O": 0.41, "Si": 0.0, "Hf": 0.59, "Y": 0.0, "Tm": 0.0}, "threshold_shift_V": -0.782, "largest_force_left_eV_per_angstrom": 0.589, "dopants": {"Tm": {"effective_coordination_number": 5.94, "oxygen_bond_angstrom": 2.242, "share_of_its_oxygens_on_Si": 0.48, "share_of_its_oxygens_on_Hf": 0.61}, "Y": {"effective_coordination_number": 4.57, "oxygen_bond_angstrom": 2.226, "share_of_its_oxygens_on_Si": 0.5, "share_of_its_oxygens_on_Hf": 0.5}}, "Si_O_Si_bridges": 41, "oxygens_on_one_Si": 14, "O_O_bonds": 0}, "structure_from_the_learned_potentials": {"cell_angstrom": [10.5, 10.5, 29.0], "elements": "O Si Si Si O O O Si O O O Si Si O Si O Si Si Si O Si O O Si O O O Si Si O O O O O Si O O Si O O Si O O O O Si O O Si O O O O Si O Si O O O Si Si O O Si O O O O O O O O Hf O O Hf O O O O Hf O O Hf Hf O Hf O O O Hf O Hf O O O O O Hf O Hf O O O Hf O O Hf O O Hf Hf O O Hf O O O O Hf Hf O O O O Hf O Hf O O Hf O O O Hf O O O Hf O Hf O O Hf Y O O O O Tm O Y O O O Tm Y O Tm Tm O Y O O", "tags": "11100011111001000110111001011001110001011000001100101011000001110010000121212211121221122211111221212111221211112122221122111122221211222222112111111111111111111111", "positions_angstrom": [[3.735, 3.395, 12.294], [2.835, 3.632, 10.927], [6.363, 7.389, 9.117], [1.159, 3.825, 5.882], [6.919, 7.622, 5.898], [6.469, 1.469, 6.119], [9.767, 4.409, 9.86], [6.785, 6.347, 12.014], [10.102, 8.087, 11.205], [7.777, 2.254, 10.503], [3.581, 10.032, 11.078], [8.874, 3.632, 6.208], [10.361, 4.846, 8.383], [2.122, 2.243, 10.412], [3.841, 4.795, 5.686], [1.033, 4.197, 7.469], [7.846, 0.888, 6.797], [7.48, 0.726, 9.944], [4.626, 9.84, 9.877], [4.77, 3.497, 5.287], [5.802, 8.687, 13.895], [10.142, 2.023, 9.67], [7.189, 8.659, 16.668], [8.081, 8.376, 6.782], [1.217, 0.791, 8.119], [6.487, 7.806, 12.696], [1.856, 8.238, 7.3], [3.334, 10.351, 16.683], [1.048, 1.237, 9.71], [8.982, 2.022, 6.501], [10.392, 9.069, 8.751], [5.607, 5.274, 12.341], [4.571, 9.691, 13.398], [1.885, 9.668, 13.252], [2.26, 1.358, 7.016], [3.602, 4.779, 7.285], [3.718, 9.927, 8.509], [9.261, 2.939, 10.651], [2.317, 4.683, 5.094], [8.189, 5.726, 12.518], [4.743, 4.259, 13.266], [7.567, 8.204, 8.341], [1.594, 2.268, 5.867], [10.159, 4.002, 5.256], [4.715, 6.122, 5.364], [6.066, 3.047, 6.17], [1.831, 4.861, 11.229], [5.316, 8.382, 9.818], [0.318, 7.854, 7.775], [0.245, 6.421, 8.549], [0.736, 10.463, 10.646], [8.157, 9.908, 6.24], [9.606, 5.019, 19.463], [4.162, 3.597, 8.227], [9.565, 3.286, 12.168], [3.21, 9.236, 12.472], [7.372, 3.883, 5.646], [3.384, 2.216, 7.828], [7.768, 0.681, 8.382], [3.17, 9.232, 7.133], [5.41, 7.195, 6.374], [3.95, 3.96, 9.765], [6.931, 6.5, 10.358], [10.023, 9.407, 10.329], [5.585, 6.609, 7.889], [2.811, 0.039, 6.24], [5.885, 0.385, 10.111], [9.612, 7.793, 6.654], [8.996, 4.578, 7.53], [4.389, 8.449, 6.442], [5.712, 3.369, 7.742], [4.996, 10.308, 16.89], [4.26, 0.01, 23.478], [2.165, 6.359, 17.858], [5.732, 0.011, 22.093], [3.056, 0.18, 19.816], [2.967, 8.767, 23.85], [8.252, 7.009, 21.898], [5.286, 5.224, 16.804], [9.65, 8.835, 19.708], [8.308, 3.446, 19.773], [8.255, 3.51, 21.9], [9.544, 1.823, 19.137], [4.26, 3.51, 23.48], [6.844, 5.263, 22.384], [7.147, 8.732, 20.15], [0.52, 5.169, 17.928], [5.727, 7.011, 22.091], [0.161, 1.76, 23.901], [0.16, 8.761, 23.903], [6.41, 3.685, 16.052], [10.345, 3.947, 16.473], [8.16, 10.331, 15.942], [4.901, 10.102, 19.379], [1.694, 5.338, 20.252], [3.006, 0.011, 21.892], [5.408, 8.759, 23.906], [2.243, 8.767, 20.118], [9.512, 3.51, 23.481], [4.213, 2.073, 19.602], [1.593, 5.265, 22.379], [9.746, 6.835, 17.698], [6.957, 3.624, 18.206], [5.0, 2.455, 16.637], [1.597, 1.762, 22.377], [0.476, 7.014, 22.088], [5.685, 3.219, 14.119], [6.847, 1.76, 22.386], [7.172, 1.724, 20.262], [10.095, 0.374, 16.11], [6.079, 8.826, 18.369], [8.725, 7.067, 19.716], [5.732, 3.511, 22.094], [4.195, 5.09, 19.754], [1.596, 8.763, 22.376], [0.481, 0.012, 22.087], [0.158, 5.262, 23.903], [5.405, 5.262, 23.906], [7.27, 6.887, 18.305], [2.862, 3.483, 19.822], [9.51, 7.011, 23.48], [8.258, 0.004, 21.9], [7.136, 5.212, 20.291], [2.78, 8.853, 16.557], [1.923, 7.063, 14.941], [8.616, 0.042, 19.811], [3.004, 3.513, 21.896], [9.515, 0.008, 23.48], [8.218, 5.263, 23.854], [8.221, 1.763, 23.855], [8.342, 7.071, 16.307], [2.964, 5.267, 23.85], [3.093, 0.748, 15.38], [7.858, 5.234, 15.525], [6.845, 8.761, 22.384], [3.0, 7.02, 21.894], [0.479, 3.513, 22.088], [2.968, 1.764, 23.849], [4.257, 7.012, 23.479], [5.408, 1.76, 23.906], [2.92, 6.888, 19.644], [7.547, 0.064, 18.109], [8.218, 8.76, 23.856], [5.809, 5.464, 18.692], [0.519, 1.888, 17.387], [9.284, 8.456, 15.262], [7.387, 1.752, 15.772], [3.258, 7.661, 12.22], [8.555, 10.157, 10.56], [3.661, 6.808, 16.069], [2.416, 0.528, 17.899], [10.108, 6.005, 11.431], [1.76, 1.738, 20.316], [0.249, 5.631, 13.426], [6.78, 9.951, 14.404], [2.338, 6.077, 13.146], [9.36, 4.31, 14.119], [4.684, 7.336, 18.558], [5.791, 1.512, 18.365], [5.164, 1.068, 14.861], [1.744, 3.537, 18.198], [1.024, 9.014, 15.061], [5.273, 7.72, 15.047], [3.839, 5.122, 14.297]]}, "structure_after_r2SCAN": {"cell_angstrom": [10.5, 10.5, 29.0], "elements": "O Si Si Si O O O Si O O O Si Si O Si O Si Si Si O Si O O Si O O O Si Si O O O O O Si O O Si O O Si O O O O Si O O Si O O O O Si O Si O O O Si Si O O Si O O O O O O O O Hf O O Hf O O O O Hf O O Hf Hf O Hf O O O Hf O Hf O O O O O Hf O Hf O O O Hf O O Hf O O Hf Hf O O Hf O O O O Hf Hf O O O O Hf O Hf O O Hf O O O Hf O O O Hf O Hf O O Hf Y O O O O Tm O Y O O O Tm Y O Tm Tm O Y O O", "tags": "11100011111001000110111001011001110001011000001100101011000001110010000121212211121221122211111221212111221211112122221122111122221211222222112111111111111111111111", "positions_angstrom": [[3.729, 3.524, 12.306], [2.867, 3.605, 10.87], [6.397, 7.352, 9.08], [1.159, 3.825, 5.882], [6.919, 7.622, 5.898], [6.469, 1.469, 6.119], [9.784, 4.422, 9.868], [7.018, 6.188, 11.809], [10.097, 8.166, 11.218], [7.787, 2.27, 10.472], [3.639, 9.755, 11.157], [8.874, 3.632, 6.208], [10.361, 4.846, 8.383], [2.157, 2.211, 10.404], [3.841, 4.795, 5.686], [1.033, 4.197, 7.469], [7.846, 0.888, 6.797], [7.453, 0.738, 9.935], [4.636, 9.762, 9.886], [4.77, 3.497, 5.287], [6.212, 8.493, 13.735], [10.154, 2.063, 9.529], [7.687, 8.638, 16.453], [8.081, 8.376, 6.782], [1.217, 0.791, 8.119], [6.735, 7.672, 12.428], [1.856, 8.238, 7.3], [3.752, 10.115, 16.392], [1.035, 1.255, 9.685], [8.982, 2.022, 6.501], [10.392, 9.069, 8.751], [5.845, 5.114, 12.158], [4.795, 9.319, 13.43], [2.078, 9.241, 13.36], [2.26, 1.358, 7.016], [3.602, 4.779, 7.285], [3.718, 9.927, 8.509], [9.297, 2.919, 10.579], [2.317, 4.683, 5.094], [8.425, 5.574, 12.264], [5.037, 4.141, 13.137], [7.567, 8.204, 8.341], [1.594, 2.268, 5.867], [10.159, 4.002, 5.256], [4.715, 6.122, 5.364], [6.066, 3.047, 6.17], [1.856, 4.821, 11.118], [5.367, 8.331, 9.815], [0.318, 7.854, 7.775], [0.245, 6.421, 8.549], [0.7, 10.518, 10.654], [8.157, 9.908, 6.24], [10.276, 4.949, 18.765], [4.162, 3.597, 8.227], [9.78, 3.012, 12.078], [3.405, 8.884, 12.548], [7.372, 3.883, 5.646], [3.384, 2.216, 7.828], [7.768, 0.681, 8.382], [3.17, 9.232, 7.133], [5.41, 7.195, 6.374], [4.017, 3.938, 9.774], [7.033, 6.359, 10.176], [10.002, 9.453, 10.314], [5.585, 6.609, 7.889], [2.811, 0.039, 6.24], [5.857, 0.366, 10.127], [9.612, 7.793, 6.654], [8.996, 4.578, 7.53], [4.389, 8.449, 6.442], [5.712, 3.369, 7.742], [5.402, 10.133, 16.611], [5.038, -0.119, 23.159], [2.801, 6.186, 17.648], [6.51, -0.118, 21.774], [3.682, 0.067, 19.511], [3.746, 8.639, 23.531], [9.031, 6.88, 21.58], [5.824, 5.061, 16.603], [10.261, 8.664, 19.189], [9.061, 3.333, 19.385], [9.034, 3.381, 21.581], [10.221, 1.693, 18.705], [5.038, 3.382, 23.162], [7.622, 5.134, 22.066], [7.822, 8.57, 19.849], [1.13, 5.129, 17.053], [6.506, 6.883, 21.772], [0.939, 1.631, 23.582], [0.939, 8.633, 23.584], [6.844, 3.514, 15.741], [11.015, 3.638, 15.776], [8.623, 10.213, 15.614], [5.555, 10.027, 19.142], [2.408, 5.179, 20.032], [3.785, -0.117, 21.573], [6.186, 8.63, 23.587], [2.902, 8.627, 19.86], [10.29, 3.381, 23.162], [4.742, 1.957, 19.226], [2.372, 5.136, 22.06], [10.278, 6.706, 16.862], [7.572, 3.474, 17.916], [5.486, 2.295, 16.399], [2.376, 1.634, 22.059], [1.254, 6.885, 21.769], [5.981, 3.009, 13.829], [7.626, 1.632, 22.067], [7.92, 1.626, 19.94], [10.577, 0.043, 15.926], [6.665, 8.704, 18.161], [9.374, 6.899, 19.309], [6.51, 3.383, 21.775], [4.836, 4.908, 19.435], [2.374, 8.634, 22.058], [1.259, -0.117, 21.768], [0.937, 5.133, 23.585], [6.184, 5.133, 23.588], [7.888, 6.739, 17.941], [3.359, 3.385, 19.448], [10.288, 6.882, 23.162], [9.036, -0.124, 21.581], [7.922, 5.11, 19.958], [3.264, 8.608, 16.144], [2.163, 6.394, 15.155], [9.306, -0.054, 19.415], [3.783, 3.384, 21.578], [10.293, -0.12, 23.161], [8.997, 5.134, 23.535], [8.999, 1.634, 23.536], [8.557, 6.948, 15.829], [3.743, 5.138, 23.531], [3.454, 0.696, 15.238], [8.237, 5.004, 15.224], [7.624, 8.632, 22.065], [3.779, 6.892, 21.576], [1.258, 3.384, 21.769], [3.747, 1.635, 23.53], [5.035, 6.884, 23.16], [6.187, 1.632, 23.588], [3.567, 6.735, 19.382], [8.112, -0.011, 17.828], [8.997, 8.632, 23.538], [6.468, 5.285, 18.445], [1.236, 1.688, 16.848], [9.459, 8.331, 14.76], [7.863, 1.644, 15.432], [3.45, 7.292, 12.32], [8.536, 10.186, 10.554], [4.241, 6.577, 15.909], [2.856, 0.197, 17.66], [10.328, 6.112, 11.31], [2.386, 1.618, 20.008], [0.42, 5.684, 13.308], [7.106, 9.834, 14.13], [2.549, 5.636, 13.158], [9.745, 4.095, 13.916], [5.308, 7.197, 18.31], [6.393, 1.401, 18.11], [5.531, 0.9, 14.648], [2.199, 3.465, 17.808], [1.192, 8.438, 15.087], [6.074, 7.405, 14.936], [4.305, 4.989, 14.294]]}, "notes_on_the_results": {"known_limit": "Where our DFT code holds a lanthanide's 4f shell in the core, it uses pslibrary's PAW files with an added f projector. That projector was set by agreement with VASP, so a repeat in VASP isn't wholly independent. "}, "run_times": ["melt and quench of 2 cells with the learned potential PET-MAD, 64 runs (164 atoms): 2,358 to 5,002 s each on 4 vCPUs (AMD EPYC, Intel Xeon).", "r²SCAN relaxation in our DFT code, 128 runs (164 atoms): 153 to 1,364 s each on 16 vCPUs (AMD EPYC, Intel Xeon).", "HSE06 single point in our DFT code, 4 runs (164 atoms): 832 to 1,126 s each on 16 vCPUs (AMD EPYC, Intel Xeon)."]}